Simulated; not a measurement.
{"formula": "Na2HoSbS4", "space_group": "P2/m", "property": "band gap", "method": {"name": "HSE06, without phonons or spin–orbit coupling, but for the values that name the coupling", "program": "our DFT code", "known_error": "In our tests on six semiconductors with 4f electrons in the core, HSE06's gap was narrower than the measured one, mostly an edge of absorption, by 0.35 eV on average and by up to 0.6."}, "notes": ["Real 4f levels can lie within the gap, and absorb light below it.", "Coordinates of k are in the reciprocal axes of the conventional cell.", "The remaining notes are on the crystal's structure and ground state.", "Ho is calculated as trivalent, with its 4f electrons held in the core, so their moment and levels are left out. Its PAW file is pslibrary's, regenerated with an added f projector that was set by agreement with VASP.", "The ground state's values with spin–orbit coupling are our DFT code's without it, plus the changes that VASP finds in r²SCAN, since our DFT code can't add it with our PAW files that hold 4f electrons in the core."], "values": {"band_gap_eV": 2.09, "gap_type": "indirect", "valence_top_at": "zone-boundary point k = (0, 0.5, 0)", "conduction_bottom_at": "zone-boundary point k = (0, 0, 0.5)", "least_direct_gap_eV": 2.28, "least_direct_gap_at": "zone-boundary point k = (0.5, 0, 0)", "band_gap_with_spin_orbit_eV": 2.04, "least_direct_gap_with_spin_orbit_eV": 2.23}, "structure": {"cell": {"a": 6.901, "b": 3.955, "c": 7.002, "beta": 108.98}, "sites": [["Na", "1a", 0, 0, 0], ["Na", "1e", 0.5, 0.5, 0], ["Ho", "1f", 0, 0.5, 0.5], ["Sb", "1g", 0.5, 0, 0.5], ["S", "2m", 0.2406, 0, 0.7271], ["S", "2n", 0.2528, 0.5, 0.2698]], "relaxed_in": "r²SCAN", "starting_structure": "a calculated one from the Alexandria database"}, "ground_state": {"method": "r²SCAN", "program": "our DFT code", "energy_above_hull_meV_per_atom": 29, "band_gap_eV": 1.78, "band_gap_with_spin_orbit_eV": 1.73, "magnetic_order_without_4f_moments": "none"}, "notes_on_the_results": {"notes": ["The gap with spin–orbit coupling is HSE06's, less the 0.05 eV that the coupling takes from the gap in VASP's r²SCAN on this structure. That is only an estimate. The least direct gap with it is estimated in the same way. The coupling can't be added in our DFT code, since our PAW files with 4f electrons in the core are only scalar-relativistic."]}, "run_times": {"this_property": ["Our DFT code, HSE06 single point with band energies (8 atoms, 54 k-points, bands at 9 k-points): 91 s on 16 vCPUs (Intel Xeon)."]}}